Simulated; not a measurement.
{"formula": "La2MgO2Se2", "space_group": "P-4m2", "property": "Raman spectrum", "method": {"name": "harmonic modes at Γ, from force constants, Born charges and Raman tensors by perturbation theory in r²SCAN, with Placzek's formula for a powder's areas at 532 nm and 300 K, off resonance", "program": "The DFT code, with our own scripts for the modes, their symmetries and their areas", "known_error": "In our tests on 40 insulators, half of 110 measured Raman lines were met within 1.4%, and nine in ten within 7%; the line of largest area was the one that is measured strongest in 8 of 10 crystals (whose spectra we took from memory), and no efficiency was set against a measured one."}, "notes": ["Strongest means of largest area. Widths aren't calculated, and a narrow line may stand taller.", "Only a few kinds of bond are examined in naming a mode's motion, so it may also stretch others.", "Stability away from Γ wasn't calculated.", "The remaining notes are on the crystal's structure and ground state.", "The gap in r²SCAN is typically 20 to 30% too narrow, by our tests."], "caution": "Some of these results are doubtful; see the notes after them.", "values": {"lines_allowed_by_symmetry": 12, "strongest_line_cm-1": 440, "strongest_line_percent_of_area": 30, "strongest_line_efficiency_1e-9_per_cm_per_sr": 170, "total_efficiency_1e-9_per_cm_per_sr": 560, "lines": [{"frequency_cm-1": 70, "symmetry": "E", "area_percent_of_strongest": 6, "kinetic_energy_and_motion": "Se 52%, La 34%"}, {"frequency_cm-1": 88, "symmetry": "E", "area_percent_of_strongest": 63, "kinetic_energy_and_motion": "Se 89%"}, {"frequency_cm-1": 107, "symmetry": "B2", "area_percent_of_strongest": 1, "kinetic_energy_and_motion": "Se 61%, La 36%"}, {"frequency_cm-1": 121, "symmetry": "E", "area_percent_of_strongest": 1, "kinetic_energy_and_motion": "La 95%"}, {"frequency_cm-1": 149, "symmetry": "A1", "area_percent_of_strongest": 17, "kinetic_energy_and_motion": "Se 88%"}, {"frequency_cm-1": 204, "symmetry": "A1", "area_percent_of_strongest": 29, "kinetic_energy_and_motion": "La 88%"}, {"frequency_cm-1": 228, "symmetry": "E", "area_percent_of_strongest": 11, "kinetic_energy_and_motion": "Mg 77%, Se 23%"}, {"frequency_cm-1": 304, "symmetry": "B2", "area_percent_of_strongest": 97, "kinetic_energy_and_motion": "O 96%; stretches La–O"}, {"frequency_cm-1": 305, "symmetry": "E", "area_percent_of_strongest": 6, "kinetic_energy_and_motion": "O 91%; stretches La–O"}, {"frequency_cm-1": 309, "symmetry": "B2", "area_percent_of_strongest": 1, "kinetic_energy_and_motion": "Mg 83%"}, {"frequency_cm-1": 440, "symmetry": "E", "area_percent_of_strongest": 100, "kinetic_energy_and_motion": "O 100%; stretches La–O"}, {"frequency_cm-1": 482, "symmetry": "B2", "area_percent_of_strongest": "<1", "kinetic_energy_and_motion": "O 84%; stretches La–O"}], "optical_modes_by_where_symmetry_allows_them": {"Raman": "2A1", "Raman and infrared": "4B2 + 6E"}, "mean_electronic_permittivity": 5.19}, "structure": {"cell": {"a": 4.05, "c": 9.328}, "sites": [["La", "2g", 0, 0.5, 0.3675], ["Mg", "1a", 0, 0, 0], ["O", "1c", 0.5, 0.5, 0.5], ["O", "1d", 0, 0, 0.5], ["Se", "2g", 0, 0.5, 0.825]], "relaxed_in": "r²SCAN", "starting_structure": "a calculated one, made by putting other elements into a structure from the Materials Project or the Crystallography Open Database and relaxing it with the learned potential PET-OMat"}, "ground_state": {"method": "r²SCAN", "program": "dft", "energy_above_hull_meV_per_atom": 53, "magnetic_order": "none"}, "notes_on_the_results": {"notes": ["The line at 304 cm⁻¹ is 97% as strong as the strongest, so a small error could make them change places.", "For the three strongest lines, the sites with at least 15% of the kinetic energy are: O2 (51%) and O1 (49%) in the E line at 440 cm⁻¹; O2 (54%) and O1 (42%) in the B2 line at 304 cm⁻¹; Se (89%) in the E line at 88 cm⁻¹. An element's sites are numbered in the structure's order.", "Polar modes are given at their transverse frequencies, with only the Raman area that is scattered within about 15 cm⁻¹ of those. Their longitudinal and oblique waves scatter at other frequencies, up to 544 cm⁻¹, and are left out of the lines, the total and the shares."]}, "run_times": {"this_property": ["r²SCAN DFPT Γ-point phonons, permittivity and Born charges with their ground state (7 atoms, 64 k-points, further k-points of its own for the field's response): 60 s on 4 vCPUs (AMD EPYC).", "r²SCAN DFPT Raman tensors and χ⁽²⁾ with their ground state (7 atoms, 32 k-points, 324-point k-mesh for the density and further k-points of its own for the field's response): 79 s on 16 vCPUs (AMD EPYC).", "Together these used 25 vCPU-minutes."]}}